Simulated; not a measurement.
{"formula": "Cs2LiPuCl6", "space_group": "Fm-3m", "property": "magnetic ground state among collinear orders", "method": {"name": "r²SCAN+U (U = 1 eV on Pu)", "program": "dft", "known_error": "Our tests don't give its error for the magnetic order of a compound of Np or Pu, and it can choose the wrong order, or give one to a crystal that really has none."}, "notes": ["The moments are spins alone, and a site's is that within a sphere whose radius is about 0.4 of its atom's shortest bond.", "The values with spin–orbit coupling rest on a further run, with no atom moved and the spins started along c. All the others leave it out. A small change in an actinide's spin doesn't show that the coupling matters little.", "The moments on plutonium are the spins alone, without the orbital moment, which opposes the spin and is usually as large or larger. The real moments on plutonium, and their order, may be quite different, or they may vanish. With five 5f electrons plutonium's real moment is about 1 μB at most, and with six it is zero, so a larger spin here doesn't mean a larger real moment.", "With spin–orbit coupling a gap in r²SCAN+U is usually too narrow, so it needn't be nearer the real one than the gap without."], "caution": "Some of these results are doubtful; see the notes after them.", "structure": {"cell": {"a": 10.631}, "sites": [["Cs", "8c", 0.25, 0.25, 0.25], ["Li", "4a", 0, 0, 0], ["Pu", "4b", 0.5, 0.5, 0.5], ["Cl", "24e", 0.2444, 0, 0]], "relaxed_in": "r²SCAN+U (U = 1 eV on Pu)", "starting_structure": "a calculated one from the Alexandria database"}, "values": {"magnetic_order": "ferromagnetic", "kind_of_order_is_decided_in_this_method": false, "net_moment_μB_per_formula_unit": 5.0, "magnetisation_T": 0.19, "site_moments_μB": {"Pu": 4.7}, "with_spin_orbit": {"sizes_of_spin_moments_μB": {"Pu": 4.54}, "net_spin_moment_μB_per_formula_unit": 4.85}, "without_it_on_the_same_k_points": {"sizes_of_spin_moments_μB": {"Pu": 4.7}, "net_spin_moment_μB_per_formula_unit": 5.0}, "list_of_orders": [{"order": "parallel spins", "energy_meV_per_magnetic_atom": 0}, {"order": "spins opposed in half of the Pu–Pu pairs at 7.52 Å", "energy_meV_per_magnetic_atom": 0.1}, {"order": "spins opposed in 2/3 of the Pu–Pu pairs at 7.52 Å", "energy_meV_per_magnetic_atom": 0.2}]}, "ground_state": {"method": "r²SCAN+U", "program": "dft", "energy_above_hull_meV_per_atom": 0}, "notes_on_the_results": {"notes": ["By their coarse meshes of k-points, the list's energies can be several meV off.", "The magnetic order is undecided, since the lowest states are too close to rank with confidence. One of them has opposed spins and no net moment, and the values are for another. The spins lie 7.5 Å or more apart and hardly couple, so they would be paramagnetic at all but the lowest temperatures.", "This is the lowest state found from three collinear starts. The list's distances and energies, per Pu, are from rougher runs with fewer k-points, on the structure relaxed from parallel spins. With the full k-points, and relaxed only where that promised a gain, the best other state lies 0.2 meV per Pu higher.", "An order of the f orbitals shifts atoms by up to 0.02 Å, which is averaged out in the structure that is given.", "The electrons with a U may settle in several states, and this is the lowest that a search found in this cell. The orbitals with a U have less symmetry than the starting structure, and the atoms were free to follow. A run that starts from free atoms' orbitals, with high parallel spins, ends instead in a metal. That lies 86 meV per atom above the lowest state that a search of the orbitals finds, with both on a starting guess that a learned potential had relaxed and DFT hadn't."]}}